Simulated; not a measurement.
{"formula": "La3Sc2Ag3", "space_group": "Immm", "property": "magnetic moments under pressure", "method": {"name": "r²SCAN, from cells of slightly less and more volume with the shape and atoms relaxed, at 0 K", "program": "dft", "known_error": "In our tests of r²SCAN on three strongly magnetic metals, the net moment's fall with pressure was within 12% of the measured one in two of them, but three times too small in YFe₂, and in 29 crystals whose d ln m/d ln V was 1 or more, another meta-GGA found no magnetic order in half, and typically differed by a factor of two in the rest."}, "caution": "The crystal's structure or ground state is in some doubt; see the notes after the results.", "structure": {"cell": {"a": 3.583, "b": 5.459, "c": 22.048}, "sites": [["La", "2a", 0, 0, 0], ["La", "4j", 0.5, 0, 0.3751], ["Sc", "4i", 0, 0, 0.2349], ["Ag", "2c", 0.5, 0.5, 0], ["Ag", "4j", 0.5, 0, 0.1334]], "relaxed_in": "r²SCAN", "starting_structure": "a calculated one from the Alexandria database"}, "values": {"log_moment_slope_with_log_volume": 0.33, "hydrostatic_bulk_modulus_GPa": 53.1}, "ground_state": {"method": "r²SCAN", "program": "dft", "energy_above_hull_meV_per_atom": 47, "magnetic_order": "ferromagnetic", "kind_of_order_is_decided_in_this_method": false}, "notes_on_the_results": {"notes": ["With 2% less and more volume (steps of 0.02 in ln V), and the shape and atoms relaxed, in the same magnetic order, the pressure changes by +1.10 and −1.02 GPa, which is a bulk modulus of 53.1 GPa. Each 1% of volume changes a by 0.37%, b by 0.29% and c by 0.35%.", "The integral of the spin density's size, which is 0.26 μB per atom, changes by −0.47% when squeezed and by +0.83% when stretched, so d ln m/d ln V is 0.33. The net moment changes by −0.014 and +0.021 μB per formula unit.", "The remaining notes are on the crystal's structure and ground state.", "The magnetic order is undecided, since the lowest states are too close to rank with confidence. DFT often gives a metal weak moments that the real one lacks, so this one's may not be real."]}, "run_times": {"this_property": ["r²SCAN relaxation in a fixed cell, 8 runs (8 atoms, 405 k-points, spin-polarised): from 34 s to 82 s (both of those: 2 steps) on 16 vCPUs, summing to 7.6 min."]}}